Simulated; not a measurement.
{"formula": "Hf4N", "space_group": "Pm-3m", "property": "electric field gradients and quadrupole couplings", "method": {"name": "r²SCAN", "program": "dft", "known_error": "In our tests on 74 crystals, 83 quadrupole couplings of various elements lay typically 10% from the measured ones, and within 25% four times in five, though small ones can be far off."}, "notes": ["The gradients are for atoms at rest. Vzz is the tensor's principal value of largest size. A coupling is the size of eQVzz/h, for the isotope's tabulated quadrupole moment Q (Stone, IAEA, INDC(NDS)-0833, 2021). A site's number counts its element's sites in the structure's order.", "Spin–orbit coupling is left out, which can move the gradients at and beside Hf. In our tests it moved some heavy elements' by next to nothing, and Bi's in Bi₂Se₃ by over half."], "structure": {"cell": {"a": 4.494}, "sites": [["Hf", "1a", 0, 0, 0], ["Hf", "3c", 0, 0.5, 0.5], ["N", "1b", 0.5, 0.5, 0.5]], "relaxed_in": "r²SCAN", "starting_structure": "a calculated one from the Alexandria database"}, "values": {"sites": {"Hf1": {"Vzz_1e21_V_per_m2": 0.0}, "Hf2": {"Vzz_1e21_V_per_m2": -27.5, "asymmetry": 0.0, "Vzz_axis": "along ⟨100⟩ (towards a neighbouring N)", "isotope": "177Hf", "quadrupole_coupling_size_MHz": 2239, "highest_NQR_line_MHz": 480}, "N": {"Vzz_1e21_V_per_m2": 0.0}}}, "ground_state": {"method": "r²SCAN", "program": "dft", "energy_above_hull_meV_per_atom": 82, "magnetic_order": "none"}, "run_times": {"this_property": ["r²SCAN single point with electric field gradients, 2 runs (5 atoms): 14 s (2,048 k-points) and 22 s (4,394 k-points) on 4 vCPUs (AMD EPYC)."]}}